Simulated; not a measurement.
{"formula": "Ga3AlSb4", "space_group": "P-43m", "property": "point defect", "of": {"defect": "Mg on Al's site"}, "method": {"name": "DD-RSH-CAM supercell at one k-point, with the atoms held where r²SCAN+rVV10 left them after a search in PBEsol, and corrected for its size", "program": "VASP 6.6.1, with our DFT code for the band gap and the permittivities, and pydefect 0.10.1 for the correction", "known_error": "Four deep acceptors' levels were 0.4 to 1.2 eV deeper than measured."}, "notes": ["Charges from +1 to −1 were calculated, in a supercell of 48 atoms whose images lie 10.6 Å apart. There, at one mean-value k-point, away from Γ, VASP relaxed six defect structures with PBEsol, and then, with r²SCAN+rVV10, the best at each charge that the defect held. A relaxation stops, often at its first step in the second functional, once it is predicted to gain under 4 meV more in the first or 8 meV in the second, and that gain is counted. One that runs out of steps may have up to 50 meV left. The size correction (after Kumagai and Oba) uses a static permittivity of 14.8.", "Only the nearest neighbours are listed, so longer bonds may be left out.", "A shallow level's depth isn't the hybrid's own, since the model takes its mass and permittivity from the study in r²SCAN.", "The remaining notes are on the crystal's structure and ground state.", "Without spin–orbit coupling, a narrow gap in r²SCAN+rVV10 of a compound of Sb, Te, Hg or Tl can be too wide as well as too narrow.", "With spin–orbit coupling a gap in r²SCAN+rVV10 is usually too narrow, so it needn't be nearer the real one than the gap without."], "caution": "Some of these results are doubtful; see the notes after them.", "structure": {"cell": {"a": 6.119}, "sites": [["Ga", "3c", 0, 0.5, 0.5], ["Al", "1a", 0, 0, 0], ["Sb", "4e", 0.2507, 0.2507, 0.2507]], "relaxed_in": "r²SCAN+rVV10", "starting_structure": "an ordered model of a disordered alloy, made by putting other elements into a structure from the Materials Project or the Crystallography Open Database and relaxing it with the learned potential PET-OMat"}, "values": {"host_band_gap_eV": 1.1, "stable_charges": [0, -1], "transition_levels": [{"charges": "0/-1", "above_valence_band_eV": 0.02, "below_conduction_band_eV": 1.07, "kind": "shallow acceptor"}]}, "ground_state": {"method": "r²SCAN+rVV10", "program": "our DFT code", "energy_above_hull_meV_per_atom": 2, "magnetic_order": "none"}, "notes_on_the_results": {"notes": ["VASP then ran DD-RSH-CAM on two of the defect's structures and on the perfect cell, with the atoms held. Those are the states that were stable in r²SCAN or might become so, and the hybrid hasn't tested any other charge. The valence-band top is the perfect cell's highest level, moved by r²SCAN's step from its k-point to the true top, and the gap of 1.1 eV is DD-RSH-CAM's by our DFT code. These values leave out spin–orbit coupling, which narrows the ground state's gap by 0.22 eV. DD-RSH-CAM's share of exact exchange falls from 100% at short range to 7% at long range, which is the inverse of the crystal's electronic permittivity, and is half way between at 0.4 Å.", "As the Fermi level rises through the gap, the defect's charge goes from 0 to −1. (0/−1) is shallow: no deeper state of its hole was found, and a hydrogen-like model with a calculated band mass of 0.37 free-electron masses binds it by roughly 0.023 eV. No positive state was found to be stable in the gap.", "Counting from the valence-band top, the study from r²SCAN+rVV10's energies, in HSE06's gap of 1.1 eV, has (0/−1) shallow, about 0.023 eV from the valence-band top by a hydrogen-like model.", "At a charge of −1, it has 4 Sb at 2.73 Å, where Al had 4 Sb at 2.66 Å.", "In DD-RSH-CAM some of the charge is in a band at a charge of 0, so that state is left out.", "These further numbers aren't settled. A state at a charge of 0 isn't counted, since some of the charge is in a band. If it is counted, then by DD-RSH-CAM's own states, at 0 and −1, (0/−1) lies 0.31 eV inside the valence band. The energy of so spread a hole depends on the cell. At its one k-point, the perfect crystal's highest filled level lies 0.69 eV below the valence-band top, and the hole gains up to 0.13 eV by exchange with itself."]}, "run_times": {"this_property": ["Our DFT code, r²SCAN DFPT permittivity and Born charges with their ground state (8 atoms, 256 k-points, 256-point k-mesh for the density and further k-points of its own for the field's response): 25 s on 16 vCPUs (AMD EPYC).", "Our DFT code, RPA@r²SCAN dielectric matrix at one q-point with its ground state (8 atoms, 4 k-points, 956 empty bands, 150 eV screening cutoff): 14 s on 16 vCPUs (AMD EPYC).", "Our DFT code, DD-RSH-CAM single point (8 atoms, 5×5×5 k-mesh): 35 s on 16 vCPUs (AMD EPYC).", "Our DFT code, DD-RSH-CAM's screened stand-in single point with band energies (8 atoms, 5×5×5 k-mesh, bands at 2 k-points): 46 s on 16 vCPUs (AMD EPYC).", "Our DFT code, r²SCAN single point, 2 runs (8 atoms): 6 s (54 k-points) and 10 s (256 k-points) on 4 vCPUs (AMD EPYC).", "Our DFT code, r²SCAN single point with band energies, 3 runs (8 atoms, 5×5×5 k-mesh): from 6 s (bands at 4 k-points) to 12 s (bands at 36 k-points) on 4 vCPUs (AMD EPYC), summing to 27 s.", "Our DFT code, HSE06 single point with band energies (8 atoms, 5×5×5 k-mesh, bands at 2 k-points): 44 s on 16 vCPUs (AMD EPYC).", "Our DFT code, r²SCAN DFPT Γ-point phonons, permittivity and Born charges with their ground state (8 atoms, 256 k-points, 256-point k-mesh for the density and further k-points of its own for the field's response): 49 s on 16 vCPUs (AMD EPYC).", "pydefect, finite-size charge corrections, 6 runs: 2 to 3 s each on 4 vCPUs, summing to 15 s.", "Its runs, timed or not, include those on the perfect crystal, and the semilocal search for the defect's structures."]}}